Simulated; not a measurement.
{"formula": "Tl4CrBr7", "space_group": "C2/m", "property": "magnetic ground state among collinear orders", "method": {"name": "r²SCAN+U+rVV10 (U = 1 eV on Cr)", "program": "dft", "known_error": "On oxides and halides with a U in our tests, it told rightly whether a magnet has a net moment or is an antiferromagnet in 158 of 184, missed measured ordered moments by 0.3 μB on average, and gave an order to 10 of 11 that really have none. Its competing phases and elements may have used any of our builds. Put on one zero, their energies agreed within 0.13 meV per atom in nine of ten, but about one magnetic run in fifty ended in another state."}, "notes": ["The moments are spins alone, and a site's is that within a sphere whose radius is about 0.4 of its atom's shortest bond.", "A label such as Br1 counts that element's sites, in the structure's order.", "The values with spin–orbit coupling rest on a further run, with no atom moved and the spins started along c. All the others leave it out.", "The polarisation is averaged over about 0.1 eV.", "Moments that are too large can reverse the polarisation's sign, as they do in iron."], "caution": "Some of these results are doubtful; see the notes after them.", "structure": {"cell": {"a": 20.695, "b": 5.149, "c": 7.361, "beta": 105.37}, "sites": [["Tl", "4i", 0.3188, 0, 0.7668], ["Tl", "4i", 0.4239, 0, 0.3618], ["Cr", "2a", 0, 0, 0], ["Br", "2b", 0, 0.5, 0], ["Br", "4i", 0.0695, 0, 0.3378], ["Br", "4i", 0.1083, 0, 0.9037], ["Br", "4i", 0.2768, 0, 0.3091]], "relaxed_in": "r²SCAN+U+rVV10 (U = 1 eV on Cr)", "starting_structure": "a calculated one from the Alexandria database"}, "values": {"magnetic_order": "ferromagnetic", "kind_of_order_is_decided_in_this_method": false, "net_moment_μB_per_formula_unit": 3.06, "magnetisation_T": 0.094, "site_moments_μB": {"Cr": 3.08, "Br1": -0.05, "Br2": -0.04, "Br3": -0.05}, "spin_polarisation_at_fermi_level_percent": 50, "with_spin_orbit": {"sizes_of_spin_moments_μB": {"Cr": 3.05}, "net_spin_moment_μB_per_formula_unit": 3.07}, "without_it_on_the_same_k_points": {"sizes_of_spin_moments_μB": {"Cr": 3.05}, "net_spin_moment_μB_per_formula_unit": 3.06}, "list_of_orders": [{"order": "spins opposed in none of the Cr–Cr pairs at 5.12 Å, none at 7.44 Å and all at 10.68 Å", "energy_meV_per_magnetic_atom": -0.5}, {"order": "parallel spins", "energy_meV_per_magnetic_atom": 0}, {"order": "spins opposed in none of the Cr–Cr pairs at 5.12 Å, all at 7.44 Å and none at 10.68 Å", "energy_meV_per_magnetic_atom": 1.1}, {"order": "spins opposed in none of the Cr–Cr pairs at 5.12 Å, all at 7.44 Å and all at 10.68 Å", "energy_meV_per_magnetic_atom": 1.1}, {"order": "spins opposed in all of the Cr–Cr pairs at 5.12 Å, all at 7.44 Å and half at 10.68 Å", "energy_meV_per_magnetic_atom": 24}]}, "ground_state": {"method": "r²SCAN+U+rVV10", "program": "dft", "energy_above_hull_meV_per_atom": 58}, "notes_on_the_results": {"notes": ["By their coarse meshes of k-points, the list's energies can be several meV off.", "The crystal's strongest bonds, judged by their lengths, formed layers before its relaxation, and now form a three-dimensional network.", "The magnetic order is undecided, since the lowest states are too close to rank with confidence. One of them has opposed spins and no net moment, and the values are for another. The pairs that Br bridges at over 140° are Cr–Br–Cr at 5.15 Å (180°).", "This is the lowest state found from 12 collinear starts. The list's distances and energies, per Cr, are from rougher runs with fewer k-points, on the structure relaxed from parallel spins. With the two compared states relaxed and with the full k-points, the best other state lies 0.5 meV per Cr higher. The list leaves out further states, from +25 up.", "The electrons with a U may settle in several states, and this is the lowest that a search found in this cell.", "The minority spin has a gap of 2.54 eV, with the Fermi level within 0.05 eV of its lower edge.", "The crystal comes out as a metal with its U, which suits insulators: a U favours moments, and an order of charges or orbitals that would open a gap can be missed."]}}